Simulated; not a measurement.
{"property": "adsorption energy", "adsorbate": "Ru(EtCp)(dmpd)", "adsorbate_name": "(2,4-dimethylpentadienyl)(ethylcyclopentadienyl)ruthenium", "adsorbate_formula": "C14H20Ru", "surface": "bare Ru(0001)", "series": ["Adsorption of compounds of Ru on bare Ru(0001), changing the ligands", "Adsorption of Ru(EtCp)(dmpd) on the close-packed faces of bare metals, changing the metal", "Adsorption of Ru(EtCp)(dmpd) on the metals, nitrides and oxides that meet in selective deposition, changing the surface", "Adsorption of Ru(EtCp)(dmpd) on Ru(0001), changing how the surface is ended"], "definition": "The energy of the slab with one adsorbate, less those of the relaxed clean slab and the free adsorbate, so that a negative one means binding. It has no zero-point, thermal or spin–orbit term.", "method": "Plane-wave PAW DFT, with a dipole correction and Gaussian smearing of 0.2 eV, extrapolated to none. r²SCAN+rVV10 relaxed the slabs at a cutoff of 570 eV with a shifted 2×2 mesh, and their energies are single points with a shifted 3×3 mesh. rev-vdW-DF2 and vdW-DF2 each relaxed the lowest structure and its references again, with no search of its own (so a looser form may be lower in it) and with the slab scaled to its own lattice, at 510 eV (570 for vdW-DF2). The free adsorbate is in a box, at Γ with 0.01 eV of smearing, relaxed from a conformer that the learned potential OrbMol chose. The DFT code's cutoffs are the middle of a smooth edge, and its single points have its search for lower electronic states. The slab's runs have no spin, and that with the adsorbate was tested for a magnetic state.", "slab": "The slab was cut from the bulk crystal, with 4 atomic layers. The lowest 2 are held at the bulk's places. Its cell has 64 Ru, and one adsorbate on one side, which is 0.99 per nm².", "search": "The learned potential PET-MAD with D3 and another learned potential proposed poses from 240 starts and 48 further moves. DFT took a few steps in 15 trials, and went on to relax 4. The search was for the whole molecule, and didn't look for its reactions, whose products may lie much lower. One of DFT's starts was a structure from a separate study on the same slab. Whichever whole structure was lowest was relaxed further, with a tolerance of 0.005 eV/Å. A further search with PET-MAD, from 80 more starts, let the molecule's ligands slip on its metal, and DFT's trials include its best whole poses. Starts were put in contact, so a barrier may lie between the gas and a structure here.", "known_errors": "Against 16 measured energies of NH₃ and small organic molecules on Cu, Ag, Au and Pt, r²SCAN+rVV10 failed our check. It missed them by 0.22 eV on average (31% of their mean), always binding too strongly, and changes between like cases by 0.22 eV (42%). The other methods' errors in the energies were 11% in rev-vdW-DF2, 34% in vdW-DF2 and 55% in RPBE (4 cases). None of those adsorbates had Ru. Against the RPA on its own structures, on Cu, Ru, Mo and TiN, r²SCAN+rVV10 bound molecules more strongly by 0.42 eV on average (44%, in 38 cases), and atoms and radicals by 0.45 eV (12%, in 17). rev-vdW-DF2 did so by 21% and 13%. In 70 random cases, two searches that were at least as thorough as this one differed by over 0.05 eV in five (by up to 1.2 eV, or about 50%), and in a sixth only one of them found a minimum with the molecule whole. So a lower structure is missed in a few per cent or more. In 25 cases, 1.3 to 2 times the area moved the energy by 0.02 eV on average (1%), and 0.19 at most. On ten metallic faces two more held layers moved CO's and O's energies by 0.06 eV on average (2%), and by 0.13 at most.", "notes": ["A ligand has slipped or loosened, so that 7 of the molecule's 10 Ru–C bonds are still near a normal length."], "doubts": ["Some of these results are doubtful; see the notes after them."], "adsorption_energy_eV": {"r²SCAN+rVV10": -3.23, "rev-vdW-DF2": -2.78, "vdW-DF2": -0.99}, "agreement": "The 3 functionals agree on the sign. They span 2.24 eV, or 69% of r²SCAN+rVV10's value.", "in_r²SCAN+rVV10": {"geometry": {"about": "A bond here is a distance within 0.4 Å of the sum of two covalent radii, or 0.3 Å with H.", "binding": "Its Ru is bonded to 3 Ru of the surface; 2 of its C are each bonded to 3 Ru of the surface; 2 of its C are each bonded to 1 Ru of the surface; 3 of its H are each bonded to 1 Ru of the surface. Within the adsorbate 3 Ru–C bonds opened.", "bonds_to_the_surface": {"adsorbate Ru (which had bonds to 10 C) to surface Ru": {"ang": [2.61, 2.67, 2.85], "bond_index_ICOBI": [0.47, 0.38, 0.31]}, "adsorbate C (which had bonds to 1 C, 2 H and 1 Ru) to surface Ru": {"ang": [2.1, 2.17, 2.25, 2.39, 2.46, 2.58], "bond_index_ICOBI": [0.55, 0.35, 0.26, 0.19, 0.14, 0.11]}, "adsorbate C (which had bonds to 3 C and 1 Ru) to surface Ru": {"ang": [2.18], "bond_index_ICOBI": [0.45]}, "adsorbate H (which had bonds to 1 C) to surface Ru": {"ang": [1.94, 1.97, 2.01], "bond_index_ICOBI": [0.09, 0.07, 0.08]}, "adsorbate C (which had bonds to 2 C, 1 H and 1 Ru) to surface Ru": {"ang": [2.45], "bond_index_ICOBI": [0.18]}}, "height_of_its_lowest_C_over_the_outermost_Ru_ang": 1.67, "its_most_changed_bonds_free_and_adsorbed_ang": {"Ru–C": [[2.165, 4.329], [2.157, 3.215], [2.155, 2.91], [2.208, 2.352]], "C–C": [[1.429, 1.507], [1.428, 1.488], [1.428, 1.464], [1.427, 1.457]], "C–H": [[1.081, 1.154], [1.081, 1.148], [1.079, 1.123], [1.087, 1.13]]}, "largest_move_in_the_slab_but_for_H_ang": {"Ru": 0.18}, "shortest_distance_to_its_periodic_images_ang": 2.46}, "parts_of_the_energy_eV": {"straining_the_slab": 0.31, "straining_the_adsorbate": 6.86, "between_its_periodic_images_without_the_slab": -0.09, "joining_the_two_in_those_shapes": -10.31}, "rVV10's_term_within_the_whole_eV": -1.56, "bader_charges_e": {"net_on_the_adsorbate's_atoms": -0.73, "at_its_closest_bonds_before_and_after": {"adsorbate Ru (which had bonds to 10 C)": [0.73, 0.48], "adsorbate C (which had bonds to 3 C and 1 Ru)": [-0.08, -0.06], "adsorbate C (which had bonds to 2 C, 1 H and 1 Ru)": [-0.12, -0.23], "adsorbate H (which had bonds to 1 C)": [0.01, 0.01]}}, "dipole_of_the_free_adsorbate_debye": 1.55, "work_function_clean_and_covered_eV": [5.15, 3.43], "d_band_centre_of_the_clean_site_from_the_fermi_level_eV": {"Ru": -1.59}, "other_relaxed_structures": [{"binding": "Its Ru is bonded to 3 Ru of the surface; 3 of its C are each bonded to 2 Ru of the surface; 1 of its C is bonded to 3 Ru of the surface; 5 of its H are each bonded to 1 Ru of the surface. Within the adsorbate 2 Ru–C bonds opened.", "closest_bonds": ["adsorbate Ru (which had bonds to 10 C) to surface Ru, 2.58 Å", "adsorbate Ru (which had bonds to 10 C) to surface Ru, 2.67 Å"], "energy_from_the_same_zero_eV": -2.8}, {"binding": "2 of its H are each bonded to 1 Ru of the surface; 2 of its C are each bonded to 1 Ru of the surface.", "closest_bonds": ["adsorbate H (which had bonds to 1 C) to surface Ru, 1.99 Å", "adsorbate H (which had bonds to 1 C) to surface Ru, 2.00 Å"], "energy_from_the_same_zero_eV": -1.87}], "structure": {"about": "In Å, from the slab's nearest atom, with z along the outward normal.", "cell_ang": [[10.788, 0.0, 0.0], [-5.394, 9.343, 0.0], [0.0, 0.0, 30.0]], "adsorbate": ["Ru 1.32 4.35 2.25", "C 1.10 5.29 4.26", "C 0.46 6.14 3.30", "C -0.95 6.62 3.33", "C -1.06 8.06 3.82", "C 1.52 6.64 2.45", "C 2.77 6.09 2.90", "C 2.50 5.26 4.01", "H 0.58 4.78 5.05", "H -1.39 6.55 2.31", "H -1.55 5.95 3.95", "H -0.53 8.74 3.16", "H -0.66 8.17 4.83", "H -2.11 8.36 3.84", "H 1.43 7.62 1.90", "H 3.74 6.31 2.49", "H 3.24 4.69 4.56", "C 2.34 1.67 1.80", "C 1.57 2.33 2.91", "C 2.21 2.09 4.27", "C 0.16 2.68 2.93", "C -1.09 2.23 2.26", "C -2.32 2.76 2.98", "C -1.21 0.89 1.68", "H 3.42 1.92 2.02", "H 2.33 0.52 1.92", "H 3.28 2.28 4.24", "H 2.07 1.04 4.55", "H 1.76 2.70 5.06", "H -0.12 2.96 3.95", "H -2.36 3.85 2.92", "H -2.29 2.47 4.04", "H -3.24 2.37 2.54", "H -0.31 0.22 1.90", "H -2.14 0.34 2.00"], "nearest_atoms_of_the_slab": ["Ru 0.00 0.00 0.00", "Ru 1.34 7.02 0.03", "Ru 2.67 0.03 0.01", "Ru -2.71 0.05 0.02", "Ru 1.43 2.48 0.10", "Ru 4.07 2.35 0.01", "Ru -1.34 2.37 0.09", "Ru -1.37 7.05 -0.01", "Ru 0.01 4.68 0.01", "Ru 4.08 7.02 -0.04", "Ru 2.70 4.72 -0.02", "Ru -4.05 2.38 -0.01", "Ru 0.01 9.39 -0.02", "Ru -2.70 4.72 -0.02", "Ru 5.41 4.72 -0.01", "Ru 1.34 -2.32 -0.01", "Ru -1.34 0.81 -2.09"]}}, "as_the_other_functionals_relaxed_it": {"rev-vdW-DF2": {"lattice_longer_by_percent": 0.5, "bond_from_its_Ru_to_Ru_ang": 2.62}, "vdW-DF2": {"lattice_longer_by_percent": 3.6, "binding": "Its Ru is bonded to 3 Ru of the surface; 3 of its C are each bonded to 1 Ru of the surface. Within the adsorbate 3 Ru–C bonds opened.", "bond_from_its_Ru_to_Ru_ang": 2.59}}, "orbital_levels_from_the_vacuum_eV": {"about": "An empty level within 1.2 eV of the vacuum is left out.", "r²SCAN+rVV10": {"free_adsorbate": {"highest_filled": -4.58}}}, "notes_on_the_results": {"doubts": ["It counts as whole, but has 3 Ru–C bonds stretched by over 18%, and so has gone part of the way to a reaction."]}, "runs_below": "They are those on the slab with its adsorbate, and any that ran out of memory. The references' had like inputs, and are left out with their warnings. The first steps were stopped after six on purpose, which the DFT code can call a failure.", "run_times": ["run in the DFT code that needed more memory: 68 s on 8 vCPUs (AMD EPYC).", "relaxations with a learned potential, and not DFT (99 atoms): 38 s on one shared H100.", "search for poses with the learned potential PET-MAD-S 1.6.0 and D3, 2 runs (99 atoms): 945 to 1,932 s each on 16 vCPUs (AMD EPYC, Intel Xeon).", "r²SCAN+rVV10 first steps from several poses in the DFT code, 4 runs (99 atoms): 480 to 1,269 s each on 8 vCPUs (AMD EPYC, Intel Xeon).", "r²SCAN+rVV10 relaxation, 5 runs (99 atoms): 196 to 844 s each on 8 vCPUs (AMD EPYC, AMD EPYC 9755, Intel Xeon).", "r²SCAN+rVV10 single point (99 atoms): 2,977 s on 16 vCPUs (AMD EPYC 9755).", "r²SCAN+rVV10 single point, 2 runs (99 atoms): 392 to 874 s each on 8 vCPUs (AMD EPYC, AMD EPYC 9755).", "rev-vdW-DF2 relaxation (99 atoms): 380 s on 8 vCPUs (AMD EPYC 9755).", "rev-vdW-DF2 single point (99 atoms): 200 s on 8 vCPUs (AMD EPYC 9755).", "vdW-DF2 relaxation (99 atoms): 2,076 s on 8 vCPUs (AMD EPYC 9755).", "vdW-DF2 single point (99 atoms): 134 s on 16 vCPUs (AMD EPYC 9755)."]}